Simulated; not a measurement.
{"formula": "AgAl5", "space_group": "Pmmm", "property": "relaxed structure and formation energy", "method": {"name": "r²SCAN", "program": "dft", "known_error": "On alloys and other crystals with few anions or none in our tests, it missed measured formation enthalpies by 0.05 eV per atom and volumes by 1.5% on average. Its competing phases and elements may have used any of our builds. Put on one zero, their energies agreed within 0.13 meV per atom in nine of ten, but about one magnetic run in fifty ended in another state."}, "notes": ["A learned potential took the relaxation's first steps, and DFT finished it. No distortion of lower symmetry was looked for, except any that an order of spins or orbitals brings, so the crystal may be unstable against one.", "The hull is built from a list of measured and predicted phases of these elements, in the same method. Most of those were relaxed by a learned potential and then loosely by DFT, which in a few left the potential's cell as it was.", "In our tests the cohesive energies of 22 transition metals missed by 0.4 eV per atom on average, and a compound carries its elements' errors in proportion.", "The states at the Fermi level are averaged over about 0.1 eV.", "A label such as Al1 counts that element's sites, in the structure's order.", "The formation energy is relative to fcc Ag and fcc Al."], "caution": "Some of these results are doubtful; see the notes after them.", "values": {"formation_energy_eV_per_atom": 0.026, "energy_above_hull_meV_per_atom": 40, "cohesive_energy_eV_per_atom": 3.45, "band_gap_eV": 0.0, "states_at_fermi_level_per_eV_per_atom": 0.36, "unenhanced_sommerfeld_coefficient_mJ_per_K2_per_mol_of_atoms": 0.84, "density_g_per_cm3": 4.14, "volume_Å3_per_atom": 16.23, "magnetic_order": "none", "dimensions_of_bonding": 3, "is_polar": false, "nearest_neighbours_Å": {"Al–Al": 2.79, "Ag–Al": 2.85}, "neighbours": {"Ag": "10 Al (2 at 2.85 and 8 at 2.86 Å) and 2 Ag at 2.85 Å [cuboctahedron]", "Al1": "12 Al (2 at 2.80, 8 at 2.83 and 2 at 2.85 Å) [cuboctahedron]", "Al2": "11 Al at 2.79 to 2.85 Å and 1 Ag at 2.85 Å [cuboctahedron]", "Al3": "8 Al at 2.80 to 2.89 Å and 4 Ag at 2.86 Å [cuboctahedron]"}, "lowest_mixture_of_other_formulas": [{"formula": "Al", "share_of_atoms": 0.667}, {"formula": "AgAl", "space_group": "Pmmn", "share_of_atoms": 0.333, "formation_energy_eV_per_atom": -0.043, "structure_is_from": "Alexandria"}], "energy_above_that_mixture_meV_per_atom": 40}, "structure": {"cell": {"a": 2.852, "b": 4.025, "c": 8.48}, "sites": [["Ag", "1a", 0, 0, 0], ["Al", "1h", 0.5, 0.5, 0.5], ["Al", "2q", 0, 0, 0.3355], ["Al", "2t", 0.5, 0.5, 0.1701]], "relaxed_in": "r²SCAN", "before_relaxation": {"source": "a calculated one from the Alexandria database", "space_group": "Pmmm", "cell": {"a": 2.896, "b": 4.071, "c": 8.541}, "sites": [["Ag", "1a", 0, 0, 0], ["Al", "1h", 0.5, 0.5, 0.5], ["Al", "2q", 0, 0, 0.336], ["Al", "2t", 0.5, 0.5, 0.1688]]}}, "notes_on_the_results": {"notes": ["Another structure of this formula, one from Alexandria in space group P-3m1, lies 24 meV per atom below the crystal. That structure has a formation energy of 0.002 eV per atom and 16.2 Å³ per atom, and is listed with 6 atoms in its primitive cell. On its own mesh of k-points, that structure's gap is zero in r²SCAN.", "No moments survive from a start with parallel spins."]}, "run_times": {"relaxation_and_ground_state": ["The learned potential PET-MAD, first guess at the structure, which DFT may not use (6 atoms): 11 s on 4 vCPUs (Intel Xeon).", "r²SCAN single point, 4 runs (6 atoms): from 6 s (100 k-points, spin-polarised) to 10 s (324 k-points, spin-polarised, light settings) on 4 vCPUs (Intel Xeon), summing to 31 s.", "r²SCAN relaxation (6 atoms, 378 k-points, 9 steps): 17 s on 4 vCPUs (Intel Xeon).", "r²SCAN relaxation (6 atoms, 900 k-points, 7 steps): 9 s on 16 vCPUs (Intel Xeon).", "r²SCAN single point with band energies (6 atoms, 420 k-points, bands at 381 k-points): 8 s on 16 vCPUs (Intel Xeon).", "Together these used 8.5 vCPU-minutes."]}}